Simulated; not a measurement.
{"formula": "Ca5Co2Sc2O12", "space_group": "C2", "property": "magnetic ground state among collinear orders", "method": {"name": "r²SCAN+U (U = 2.3 eV on Co)", "program": "dft", "known_error": "On oxides and halides with a U in our tests, it told rightly whether a magnet has a net moment or is an antiferromagnet in 158 of 184, missed measured ordered moments by 0.3 μB on average, and gave an order to 10 of 11 that really have none. Its competing phases and elements may have used any of our builds. Put on one zero, their energies agreed within 0.13 meV per atom in nine of ten, but about one magnetic run in fifty ended in another state."}, "notes": ["The moments are spins alone, and a site's is that within a sphere whose radius is about 0.4 of its atom's shortest bond.", "A label such as O6 counts that element's sites, in the structure's order.", "In our tests on oxides, the gap in r²SCAN with a U missed measured ones by 0.5 eV on average, and was about as often too wide as too narrow."], "caution": "Some of these results are doubtful; see the notes after them.", "values": {"magnetic_order": "antiferromagnetic", "kind_of_order_is_decided_in_this_method": false, "net_moment_μB_per_formula_unit": 0.0, "site_moments_μB": {"Co": [1.02, -1.02], "O6": [0.04, -0.04], "O5": [0.04, -0.04]}, "list_of_orders": [{"order": "the ground state's order (spins opposed in all of the Co–Co pairs at 5.22 Å, all at 5.27 Å and none at 5.51 Å)", "energy_meV_per_magnetic_atom": -0.6}, {"order": "spins opposed in all of the Co–Co pairs at 5.22 Å, all at 5.27 Å and half at 5.51 Å", "energy_meV_per_magnetic_atom": -0.5}, {"order": "spins opposed in none of the Co–Co pairs at 5.22 Å, all at 5.27 Å and all at 5.51 Å", "energy_meV_per_magnetic_atom": -0.5}, {"order": "spins opposed in all of the Co–Co pairs at 5.22 Å, all at 5.27 Å and all at 5.51 Å", "energy_meV_per_magnetic_atom": -0.4}, {"order": "parallel spins", "energy_meV_per_magnetic_atom": 0}]}, "structure": {"cell": {"a": 8.919, "b": 9.093, "c": 6.329, "beta": 94.89}, "sites": [["Ca", "2a", 0, 0, 0], ["Ca", "4c", 0.1826, 0.544, 0.6267], ["Ca", "4c", 0.1895, 0.6835, 0.1394], ["Co", "4c", 0.25, 0.3626, 0.2457], ["Sc", "2a", 0, 0.362, 0], ["Sc", "2b", 0, 0.874, 0.5], ["O", "4c", 0.0646, 0.7667, 0.7968], ["O", "4c", 0.0711, 0.4726, 0.2812], ["O", "4c", 0.1334, 0.0262, 0.6765], ["O", "4c", 0.1393, 0.197, 0.1443], ["O", "4c", 0.2144, 0.8009, 0.4672], ["O", "4c", 0.2251, 0.4279, 0.9559]], "relaxed_in": "r²SCAN+U (U = 2.3 eV on Co)", "starting_structure": "a calculated one from the Materials Project"}, "ground_state": {"method": "r²SCAN+U", "program": "dft", "energy_above_hull_meV_per_atom": 71}, "notes_on_the_results": {"notes": ["By their coarse meshes of k-points, the list's energies can be several meV off.", "The lowest orders that were compared lie within 1 meV per magnetic atom of each other, so in this method the crystal would order only below about 10 K, if at all, unless other pairs of spins couple more strongly.", "The crystal's relaxation began in space group P2 with 42 atoms in the primitive cell, and ended within 0.03 Å of the higher symmetry of space group C2.", "The magnetic order is undecided, since the lowest states are too close to rank with confidence. One of them has a net moment of 1.0 μB per formula unit, and the values are for another. Spins are opposed in all of the Co–Co pairs at 5.22 Å and in all at 5.27 Å. The spins form alternating (100) layers, 4.4 Å apart.", "This is the lowest state found from 20 collinear starts. The list's distances and energies, per Co, are from rougher runs with fewer k-points, on the structure relaxed from parallel spins. With the two compared states relaxed and with the full k-points, this state lies 0.6 meV per Co below parallel spins. The gap depends on the order: in r²SCAN+U and on the same k-points, another state, with a net moment of 1.0 μB per formula unit, has a gap that is 0.08 eV narrower. In the rougher runs, an opposed order at −0.6 meV per Co has a gap in r²SCAN+U that is 0.14 eV wider than parallel spins'. The list leaves out further states, from −0.4 up.", "The electrons with a U may settle in several states, and this is the lowest that a search found in this cell. A run that starts from free atoms' orbitals, with high parallel spins, ends instead in another insulating state with moments of 2.3 μB. That lies 81 meV per atom above the lowest state that a search of the orbitals finds, with both on a starting guess that a learned potential had relaxed and DFT hadn't."]}}